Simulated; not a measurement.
{"formula": "Mo3CrB4", "space_group": "Amm2", "property": "relaxed structure and formation energy", "method": {"name": "r²SCAN", "program": "dft", "known_error": "On magnetic metals in our tests, it missed measured formation enthalpies by 0.08 eV per atom and volumes by 2% on average. Its competing phases and elements may have used any of our builds. Put on one zero, their energies agreed within 0.13 meV per atom in nine of ten, but about one magnetic run in fifty ended in another state."}, "notes": ["A learned potential took the relaxation's first steps, and DFT finished it. No distortion of lower symmetry was looked for, except any that an order of spins or orbitals brings, so the crystal may be unstable against one.", "The hull is built from a list of measured and predicted phases of these elements, in the same method. Most of those were relaxed by a learned potential and then loosely by DFT, which in a few left the potential's cell as it was.", "In our tests the cohesive energies of 22 transition metals missed by 0.4 eV per atom on average, and a compound carries its elements' errors in proportion.", "The states at the Fermi level are averaged over about 0.1 eV.", "A label such as Mo1 counts that element's sites, in the structure's order.", "The formation energy is relative to bcc Mo, antiferromagnetic bcc Cr and α-rhombohedral B.", "r²SCAN puts the magnetic metals Cr, Fe and Co too low in energy beside many of their compounds, so one that has been made can seem unstable, most of all where that element is among its competing phases. In our tests, the formation energies of CoSb, Co₂P, Zr₂Co, HfCo₂, FeGe, FeSi and Cr₃Si lay about 0.1 to 0.2 eV per atom above measured ones, but those of Pt's alloys with Cr or Fe (CrPt₃, FePt, FePt₃ and Fe₃Pt) lay about as far below.", "r²SCAN can give a metal moments that are too large, or that the real one lacks, and can choose the wrong order."], "values": {"formation_energy_eV_per_atom": -0.473, "energy_above_hull_meV_per_atom": 27, "cohesive_energy_eV_per_atom": 6.12, "band_gap_eV": 0.0, "states_at_fermi_level_per_eV_per_atom": 0.47, "unenhanced_sommerfeld_coefficient_mJ_per_K2_per_mol_of_atoms": 1.11, "density_g_per_cm3": 7.99, "volume_Å3_per_atom": 9.96, "magnetic_order": "ferromagnetic", "kind_of_order_is_decided_in_this_method": true, "net_moment_μB_per_formula_unit": 1.74, "dimensions_of_bonding": 3, "is_polar": true, "nearest_neighbours_Å": {"B–B": 1.78, "Cr–B": 2.24, "Mo–B": 2.29}, "neighbours": {"Mo1": "7 B (4 at 2.32, 2 at 2.33 and 1 at 2.46 Å), 8 Mo (4 at 2.81, 2 at 2.87 and 2 at 3.15 Å) and 2 Cr at 3.04 Å", "Mo2": "7 B at 2.29 to 2.42 Å, 3 Cr at 2.81 Å and 7 Mo at 2.81 to 3.15 Å", "Cr": "7 B (4 at 2.24, 2 at 2.27 and 1 at 2.53 Å) and 8 Mo (6 at 2.81 and 2 at 3.04 Å)", "B1": "2 B at 1.88 Å (113° apart) and 7 Mo (4 at 2.31, 2 at 2.33 and 1 at 2.46 Å)", "B2": "2 B at 1.78 Å (111° apart), 3 Cr (2 at 2.27 and 1 at 2.53 Å) and 4 Mo at 2.29 Å", "B3": "2 B at 1.78 and 1.88 Å (112° apart), 2 Cr at 2.24 Å and 5 Mo (2 at 2.32, 2 at 2.35 and 1 at 2.42 Å)"}, "shortest_distances_of_other_pairs_Å": {"Cr–Cr": 3.15}, "lowest_mixture_of_other_formulas": [{"formula": "MoB", "space_group": "I4_1/amd", "share_of_atoms": 0.75, "formation_energy_eV_per_atom": -0.525, "structure_is_from": "the Materials Project"}, {"formula": "CrB", "space_group": "I4_1/amd", "share_of_atoms": 0.25, "formation_energy_eV_per_atom": -0.424, "structure_is_from": "the Materials Project"}], "energy_above_that_mixture_meV_per_atom": 27}, "structure": {"cell": {"a": 6.07, "b": 3.147, "c": 8.341}, "sites": [["Mo", "2a", 0, 0, 0], ["Mo", "4c", 0.254, 0, 0.2899], ["Cr", "2b", 0.5, 0, 0.0044], ["B", "2a", 0, 0, 0.7053], ["B", "2b", 0.5, 0, 0.7014], ["B", "4c", 0.2577, 0, 0.5803]], "relaxed_in": "r²SCAN", "before_relaxation": {"source": "a calculated one, made by putting other elements into a structure from the Materials Project or the Crystallography Open Database and relaxing it with the learned potential PET-OMat", "space_group": "Amm2", "cell": {"a": 6.072, "b": 3.123, "c": 8.374}, "sites": [["Mo", "2a", 0, 0, 0], ["Mo", "4c", 0.2575, 0, 0.2893], ["Cr", "2b", 0.5, 0, 0.0043], ["B", "2a", 0, 0, 0.7052], ["B", "2b", 0.5, 0, 0.6998], ["B", "4c", 0.2572, 0, 0.5803]]}}, "notes_on_the_results": {"notes": ["Another structure of this formula, one from OQMD in space group Imm2, lies 15 meV per atom below the crystal. That structure has a formation energy of −0.487 eV per atom and 9.9 Å³ per atom, and is listed with 8 atoms in its primitive cell. On its own mesh of k-points, that structure's gap is zero in r²SCAN."]}, "run_times": {"relaxation_and_ground_state": ["r²SCAN single point, 3 runs (8 atoms, spin-polarised): from 8 s (120 k-points) to 35 s (1,176 k-points) on 4 vCPUs, summing to 71 s.", "r²SCAN relaxation (8 atoms, 432 k-points, spin-polarised, 6 steps): 23 s on 4 vCPUs (Intel Xeon 6975P-C).", "r²SCAN single point, 7 runs (8 atoms, light settings): from 9 s (600 k-points) to 17 s (576 k-points, spin-polarised) on 4 vCPUs, summing to 1.7 min.", "r²SCAN single point, 13 runs (spin-polarised): from 9 s (16 atoms, 270 k-points, light settings) to 84 s (32 atoms, 294 k-points) on 16 vCPUs, summing to 6.8 min.", "r²SCAN relaxation, 5 runs (spin-polarised): from 25 s (16 atoms, 288 k-points, 5 steps) to 63 s (32 atoms, 150 k-points, 4 steps) on 16 vCPUs, summing to 3.1 min.", "r²SCAN single point with band energies (8 atoms, 1,176 k-points, bands at 468 k-points, spin-polarised): 62 s on 4 vCPUs (Intel Xeon 6975P-C).", "Together these used 2.9 vCPU-hours."]}}